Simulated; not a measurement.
{"formula": "MgGeP2", "space_group": "I-42d", "property": "barrier to an ion's migration", "of": {"ion": "Mg", "charge": 2, "mechanism": "vacancy", "path": "the easiest"}, "method": {"name": "r²SCAN in a supercell, on paths from nudged elastic bands in the learned potential PET-MAD", "program": "The DFT code, with UPET 0.3.1 and ASE 3.30 for the paths", "known_error": "For doubly charged ions in crystals without moments we have compared only four barriers with measurements, which plain r²SCAN missed by 0.1 to 0.3 eV, three of them too low."}, "notes": ["The barrier is the least energy, above the lowest form of one isolated vacancy, at which the hops that were found join into an endless path. The energy to make the vacancy, its binding to other defects, and zero-point motion are left out.", "The supercell has 64 atoms and repeats every 11.5 Å, with the crystal's lattice held. The vacancy is made by removing Mg²⁺, against a uniform background charge, so no polaron goes with it.", "The potential's own figures, the neighbours at the saddle and the size corrections come from structures that the learned potential PET-MAD relaxed and DFT didn't. The potential was trained on r²SCAN, and has no notion of charge.", "Each energy has its own size correction, for the strain between the defect and its periodic copies, which the potential finds in a cell of 320 atoms. By a sum over point charges, the charge's interaction with its copies makes the barrier too high by about 0.6 eV divided by the static permittivity, which wasn't calculated.", "The search follows a limited number of forms and hops, and can miss a lower path.", "Fixed settings of the search for hops, unless a run says otherwise: BFGS relaxes the defect's forms to 0.015 eV/Å or for 150 steps, whichever comes first. Each hop is first relaxed halfway along, in up to 5 of the roomiest ways past the atoms in between. Only hops that may bear on a barrier, and a few more, get a band, by one of those ways. Another way gets one only if its middle lies below that band's top, so a lower way can be missed. A band starts with 5 to 9 images between its ends, and has springs of 1 eV/Å² and the improved tangent. FIRE moves it to 0.3 eV/Å or for 25 steps, and then, with its top image climbing and looser limits for the others, to 0.04 eV/Å or for 80 steps. A band that passes a resting place is split there. A top image that hasn't settled is then moved on its own, by BFGS. A hop is given up if its ends relax to other places, if over 0.12 eV/Å is left on its top image, or if an atom jumps over 2.2 Å between images. In a larger cell BFGS relaxes each form and saddle to 0.01 eV/Å or for 110 steps, with a saddle kept from moving along its band. Any band still running 120 minutes into the search is stopped, and so is any relaxation at 180 minutes.", "Fixed settings of DFT's correction of a hop: it takes up to 10 quasi-Newton steps, which start from the potential's force constants and move no atom over 0.2 Å. They end once the next is predicted to change the energy by under 0.02 eV, or 0.06 after the last that is allowed, and that change is added. A saddle whose first forces reach 0.15 eV/Å (rms) is also tested by a step off it, if any step is left.", "The remaining notes are on the crystal's structure and ground state.", "The gap in r²SCAN is typically 20 to 30% too narrow, by our tests."], "caution": "Some of these results are doubtful; see the notes after them.", "structure": {"cell": {"a": 5.765, "c": 10.616}, "sites": [["Mg", "4a", 0, 0, 0], ["Ge", "4b", 0, 0, 0.5], ["P", "8d", 0.2804, 0.25, 0.125]], "relaxed_in": "r²SCAN", "starting_structure": "a calculated one from the Materials Project"}, "values": {"barrier_eV": 0.64, "path_crosses_the_crystal": "in all three directions", "hops_calculated_in_DFT": [{"between": "two Mg sites", "length_Å": 3.92, "direction": "along ⟨201⟩", "saddle_above_the_lowest_form_eV": 0.64}], "neighbours_of_the_moving_ion": {"at_the_limiting_saddle": "3 P at 2.43 to 2.62 Å, 2 more P at 2.86 to 2.92 Å and 2 Ge at 3.14 Å", "nearest_other_atom_there": "P at 3.60 Å", "nearest_P_there_had_they_not_moved": "2.23 to 2.80 Å", "nearest_P_when_it_is_on_its_lattice_site": "4 at 2.54 Å"}, "size_correction_in_the_barrier_eV": -0.02, "by_the_learned_potential_alone": {"barrier_eV": 0.63, "energies_along_the_limiting_hop_without_size_correction_eV": [0.0, 0.18, 0.44, 0.57, 0.65, 0.54, 0.41, 0.16, 0.0], "limiting_hop_bows_by_Å": 0.6}}, "ground_state": {"method": "r²SCAN", "program": "dft", "energy_above_hull_meV_per_atom": 4, "magnetic_order": "none"}, "notes_on_the_results": {"notes": ["For the vacancy and the saddle, DFT's energy is that of a structure which the potential relaxed and DFT didn't, since DFT's forces on it were already small.", "On the potential's vacancy and saddle, r²SCAN found forces of 0.07 eV/Å (rms), for which the change from relaxing, under 0.02 eV, was only estimated.", "In the supercell the potential has 0.65 eV for the saddle that limits its own easiest path, and on the same structures, with no atom moved, a second potential, PET-OMat, has 0.62 eV."]}, "run_times": {"this_property": ["The learned potential PET-MAD, relaxations and nudged elastic bands for a vacancy's hops, then single points of the smaller cell in PET-OMat (63 atoms, at least 1 path, minima and saddles relaxed again with 319 atoms): 1.7 min on 16 vCPUs (AMD EPYC).", "The learned potential PET-MAD, finite-difference Hessian to precondition DFT's steps, 2 runs (63 atoms): 35 to 38 s each on 4 vCPUs (Intel Xeon).", "r²SCAN single point, 2 runs (63 atoms, 1 k-point, charged cell): 28 to 30 s each on 4 vCPUs (AMD EPYC).", "Together these used 35 vCPU-minutes."]}}